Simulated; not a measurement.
{"property": "segregation of a dopant, solute or vacancy to a planar fault", "host": "Au", "host_structure": "fcc", "fault": "intrinsic stacking fault on (1 1 1)", "guest": "Se on a site of Au", "series": ["Guests on sites of Au at the intrinsic stacking fault on (1 1 1) in fcc Au"], "definition": "A segregation energy is that of the cell with the guest at a site, less that with it at the reference, 13.1 Å from the fault's middle. A negative one means that the fault binds the guest.", "method": "r²SCAN, with plane waves and PAW, in a fixed periodic cell of 132 sites, in which the faults lie 26 Å apart and the guest 10.1 Å from its images. The learned potential PET-MAD, which knows no charge, relaxed 15 starts, with the guest or its neighbours pushed off each site. r²SCAN relaxed every atom, from each ideal site, keeping each start's symmetry. The plane waves faded out smoothly about a cutoff of 450 eV, with Gaussian smearing of 0.2 eV, and energies are taken to zero width. It was relaxed on 4×4×1 k-points, and its energy is on 6×6×2. The DFT code's search for lower electronic states ran on each final structure, on the coarser mesh, and included magnetic ones. PBEsol and RPBE repeated the main sites as single points on r²SCAN's structures, at 330 and 330 eV. The structures were scaled by 0.990 for PBEsol and 1.018 for RPBE, which brings the pure host to that functional's own volume. There is no spin–orbit coupling, and no vibration or temperature. Neighbours are listed out to 3.56 Å, or to 1.22 times the nearest one's distance if that is more.", "known_errors": "No segregation energy has been checked directly. The changes that they imply in an intrinsic fault's energy missed their check against four measured alloys of Cu and Ag, with 5 to 10% of solute: all fell, as measured, but the median error was 75% (8 mJ/m²), and the three of Cu fell too far. Wider or longer cells, or denser k-meshes, moved the energies of ten substitutional solutes in nonmagnetic elemental metals by 0.005 eV (5%) on average, and at most by 0.02. Larger cells weren't tried in compounds. A search with three times the starts and no symmetry changed one of 13 cases drawn at random, none of them an interstitial, by over 0.01 eV. That was Ni in TiN, by 0.06, which can leave its site in several directions. A metal's expansion is an estimate, corrected by the finer mesh's stress and a guessed stiffness, and can differ by 0.05 Å from its relaxed structure's.", "doubts": ["Some of these results are doubtful; see the notes after them."], "segregation_energy_on_the_site_nearest_the_fault's_middle_eV": {"r2SCAN": -0.104, "PBEsol": -0.092, "RPBE": -0.085}, "agreement": "The methods agree on the sign. They span 0.019, or 20% of their mean size.", "sites": [{"height_ang": -1.2, "segregation_energy_eV": {"r2SCAN": -0.104, "PBEsol": -0.092, "RPBE": -0.085}, "r2SCAN": {"without_the_guest": {"stacking": "hexagonal", "neighbours_ang": "6 Au at 2.916, 3 Au at 2.925, 3 Au at 2.935", "bader_charge_e": 0.0}, "neighbours_ang": "3 Au at 2.853, 6 Au at 2.956, 3 Au at 3.089", "move_off_the_site_ang": 0.17, "bader_charge_e": -0.12, "segregation_on_the_coarser_mesh_eV": -0.108}}, {"height_ang": -3.59, "segregation_energy_eV": {"r2SCAN": -0.058, "PBEsol": -0.046, "RPBE": -0.048}, "r2SCAN": {"without_the_guest": {"stacking": "cubic", "neighbours_ang": "9 Au at 2.916, 3 Au at 2.925", "bader_charge_e": 0.0}, "neighbours_ang": "3 Au at 2.849, 6 Au at 2.945, 3 Au at 3.085", "move_off_the_site_ang": 0.17, "bader_charge_e": -0.11, "segregation_on_the_coarser_mesh_eV": -0.045}}, {"height_ang": -5.98, "segregation_energy_eV": {"r2SCAN": -0.016}, "r2SCAN": {"without_the_guest": {"stacking": "cubic", "neighbours_ang": "12 Au at 2.917", "bader_charge_e": 0.0}, "neighbours_ang": "3 Au at 2.840, 6 Au at 2.946, 3 Au at 3.083", "move_off_the_site_ang": 0.17, "bader_charge_e": -0.11, "segregation_on_the_coarser_mesh_eV": -0.016}}, {"height_ang": -10.74, "segregation_energy_eV": {"r2SCAN": -0.001}, "r2SCAN": {"without_the_guest": {"stacking": "cubic", "neighbours_ang": "12 Au at 2.916", "bader_charge_e": 0.0}, "neighbours_ang": "6 Au at 2.940, 6 Au at 2.957", "move_off_the_site_ang": 0.0, "bader_charge_e": -0.12, "segregation_on_the_coarser_mesh_eV": 0.002}}, {"height_ang": -13.12, "role": "the reference", "stands_at_eV": 0.0, "r2SCAN": {"without_the_guest": {"stacking": "cubic", "neighbours_ang": "12 Au at 2.916", "bader_charge_e": 0.0}, "neighbours_ang": "6 Au at 2.941, 6 Au at 2.957", "move_off_the_site_ang": 0.0, "bader_charge_e": -0.12}}], "change_in_the_fault's_energy_for_each_percent_of_those_sites_mJ_per_m2": {"about": "It's an estimate for dilute guests spread at random, with no segregation. One part sums the energies on the 6 atomic planes of Au nearest the fault, and is uncertain by about 0.7, from the reference alone. The other is from the fault's own stress, as each per cent changes the lattice by +0.073%, taken as alike along all axes.", "r2SCAN": -6.6, "its_parts": {"from_the_sites": -7.8, "from_the_lattice": 1.2}}, "relaxation_volume_at_the_reference_from_the_cell's_pressure_r2SCAN_ang3": 3.8, "clean_fault_r2SCAN": {"energy_mJ_per_m2": 30.8, "expansion_along_the_normal_ang": 0.04, "volume_for_each_site_ang3": 17.57}, "perfect_crystal_r2SCAN": {"space_group": "Fm-3m (225)", "unstrained_cell_to_which_the_indices_refer": {"a_ang": 4.124, "b_ang": 4.124, "c_ang": 4.124, "alpha": 90.0, "beta": 90.0, "gamma": 90.0}, "bulk_modulus_at_fixed_shape_and_sites_GPa": 154}, "structures_r2SCAN": {"about": "The atoms are those nearest the guest, in Å from it, with z along the fault's normal.", "cell_ang": [[8.749, -5.051, 0.0], [0.0, 10.103, 0.0], [0.0, 0.0, 26.241]], "at_a_height_of_-1.2_ang": ["Se 0.000 0.000 0.000", "Au 1.488 0.859 2.278", "Au 0.000 -1.719 2.278", "Au -1.488 0.859 2.278", "Au 1.489 2.547 -0.182", "Au 2.950 0.016 -0.182", "Au -1.461 -2.563 -0.182", "Au 1.461 -2.563 -0.182", "Au -2.950 0.016 -0.182", "Au -1.489 2.547 -0.182", "Au 1.462 0.844 -2.586", "Au 0.000 -1.688 -2.586", "Au -1.462 0.844 -2.586", "Au -2.911 -1.681 2.229", "Au 2.911 -1.681 2.229", "Au 0.000 3.361 2.229", "Au -2.897 -1.673 -2.562", "Au 2.897 -1.673 -2.562", "Au 0.000 3.345 -2.562", "Au 0.000 0.000 4.641", "Au 1.458 -4.223 2.242", "Au -2.928 3.374 2.242", "Au -4.360 -2.517 -0.176", "Au 0.000 5.034 -0.176", "Au 4.360 -2.517 -0.176", "Au 1.452 -4.220 -2.581", "Au -2.929 3.367 -2.581", "Au -1.457 -0.841 -4.960", "Au 0.000 1.683 -4.960", "Au 1.457 -0.841 -4.960"], "at_the_reference": ["Se 0.000 0.000 0.000", "Au 1.470 2.547 0.000", "Au 2.941 0.000 0.000", "Au -1.470 -2.547 0.000", "Au 1.470 -2.547 0.000", "Au -2.941 0.000 0.000", "Au -1.470 2.547 0.000", "Au 1.473 0.850 -2.419", "Au -1.473 -0.850 2.419", "Au 1.473 -0.850 2.419", "Au 0.000 -1.700 -2.419", "Au 0.000 1.700 2.419", "Au -1.473 0.850 -2.419", "Au 2.911 1.681 2.388", "Au -2.911 -1.681 -2.388", "Au 0.000 -3.361 2.388", "Au 2.911 -1.681 -2.388", "Au -2.911 1.681 2.388", "Au 0.000 3.361 -2.388", "Au 4.375 2.526 0.000", "Au 0.000 5.051 0.000", "Au 4.375 -2.526 0.000", "Au 2.922 -3.369 2.393", "Au 1.457 -4.215 -2.393", "Au -1.457 4.215 2.393", "Au -2.922 3.369 -2.393", "Au 1.459 0.842 4.784", "Au -1.459 -0.842 -4.784", "Au 0.000 -1.685 4.784", "Au 1.459 -0.842 -4.784"]}, "notes_on_the_results": {"doubts": ["The lowest form found isn't the same at every site, so a lower one may have been missed at some."]}, "run_times": ["r²SCAN relaxation of the perfect crystal, in the DFT code (1 atoms): 12 s on 8 vCPUs (AMD EPYC).", "r²SCAN relaxation of a fault, with single points of it and of the perfect crystal, in the DFT code (11 atoms): 203 s on 16 vCPUs (AMD EPYC).", "a search of a guest's sites and forms on the learned potential PET-MAD (132 atoms): 38 s on 16 vCPUs (Intel Xeon).", "r²SCAN runs of the wide cell without a guest, in the DFT code, 2 runs (132 atoms): 83 to 225 s each on 16 vCPUs (AMD EPYC).", "r²SCAN relaxation and single point of a guest at one site, in the DFT code, 5 runs (132 atoms): 1,190 to 1,633 s each on 16 vCPUs (AMD EPYC).", "PBEsol search for the perfect crystal's volume, in the DFT code (1 atoms): 5 s on 8 vCPUs (AMD EPYC).", "PBEsol single points on r²SCAN's structures, in the DFT code, 3 runs (132 atoms): 388 to 795 s each on 16 vCPUs (AMD EPYC).", "RPBE search for the perfect crystal's volume, in the DFT code (1 atoms): 5 s on 8 vCPUs (AMD EPYC).", "RPBE single points on r²SCAN's structures, in the DFT code, 3 runs (132 atoms): 411 to 857 s each on 16 vCPUs (AMD EPYC)."]}